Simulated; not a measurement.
{"formula": "KBiPo2", "space_group": "R-3m", "property": "effective masses", "method": {"name": "r²SCAN+rVV10 without spin–orbit coupling or phonons, as the bare bands' conductivity masses, averaged over each edge's carriers at 300 K", "program": "The DFT code and BoltzTraP2 26.3.1", "known_error": "In our tests on two lead chalcogenides, of whose gaps spin–orbit coupling takes much, masses without it were about four times the measured ones or more."}, "notes": ["A carrier's mass is the harmonic mean over directions.", "The distance to the next band is the least at one k-point, among the states within 0.1 eV of the edge.", "Coordinates of k are in the reciprocal axes of the conventional cell.", "The remaining notes are on the crystal's structure and ground state.", "Nearly all the compounds of Po from which the hull is built are copies of like elements' compounds, so a missing competing phase is likelier than usual.", "Without spin–orbit coupling, the gap in r²SCAN+rVV10 of a compound of Pb, Bi or Po can be far wider than the real one, as it is in PbTe and Bi₂Te₃.", "With spin–orbit coupling a gap in r²SCAN+rVV10 is usually too narrow, so it needn't be nearer the real one than the gap without."], "caution": "Some of these results are doubtful; see the notes after them.", "values": {"electron_mass_mₑ": 0.1, "electron_masses_by_direction_mₑ": {"in the ab plane": 0.072, "along c": 0.59}, "electron_density_of_states_mass_mₑ": 0.13, "effective_density_of_conduction_states_at_300_K_per_cm3": 1.2e+18, "conduction_bottom_at": "zone-boundary point k = (0, 0, 1.5)", "distance_to_the_next_conduction_band_eV": 1.21, "hole_mass_mₑ": 1.3, "hole_masses_by_direction_mₑ": {"in the ab plane": 0.9, "along c": 8.8}, "hole_density_of_states_mass_mₑ": 7.2, "effective_density_of_valence_states_at_300_K_per_cm3": 4.9e+20, "valence_top_at": "near k = (0.1, 0.08, 0.33)", "distance_to_the_next_valence_band_eV": 0.0}, "structure": {"cell": {"a": 4.631, "c": 25.157}, "sites": [["K", "3a", 0, 0, 0], ["Bi", "3b", 0, 0, 0.5], ["Po", "6c", 0, 0, 0.2387]], "relaxed_in": "r²SCAN+rVV10", "starting_structure": "a guess, made by putting other elements into another crystal's structure, with its cell estimated from like compounds, by learned potentials and a fit to DFT's volumes"}, "ground_state": {"method": "r²SCAN+rVV10", "program": "dft", "energy_above_hull_meV_per_atom": 0, "magnetic_order": "none"}, "notes_on_the_results": {"notes": ["Spin–orbit coupling, which is left out, takes much of HSE06's gap, so the real masses may be far from these, and even several times lighter.", "With spin–orbit coupling HSE06 leaves little or no gap, so the real crystal may be a semimetal without these band edges.", "The remaining notes are on the crystal's structure and ground state.", "Spin–orbit coupling takes the ground state's density of states at the Fermi level from 0.00 to 0.08 per eV per atom."]}, "run_times": {"this_property": ["r²SCAN+rVV10 single point with band energies, 2 runs (4 atoms, 196 k-points): 13 s (bands at 1 k-point) and 14 s (bands at 48 k-points) on 4 vCPUs (Intel Xeon).", "r²SCAN+rVV10 single point with band energies, 5 runs (4 atoms, 196 k-points): from 11 s (bands at 261 k-points) to 19 s (bands at 269 k-points) on 16 vCPUs (Intel Xeon), summing to 75 s.", "BoltzTraP2, band interpolation and Boltzmann transport (4 atoms, 4 bands, 797 irreducible k-points): 30 s on 4 vCPUs (AMD EPYC).", "Together these used 24 vCPU-minutes."]}}